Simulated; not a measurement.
{"formula": "Ti2SnC", "space_group": "P6_3/mmc", "property": "band gap", "method": {"name": "HSE06, without phonons or spin–orbit coupling", "program": "dft", "known_error": "In our tests HSE06 closed several narrow gaps, of up to 0.3 eV, and an optical one of 0.75 eV. A zero can also be false where the real crystal has a lower symmetry."}, "values": {"band_gap_eV": 0.0, "band_gap_with_spin_orbit_eV": null}, "structure": {"cell": {"a": 3.164, "c": 13.738}, "sites": [["Ti", "4f", "1/3", "2/3", 0.5809], ["Sn", "2c", "1/3", "2/3", 0.25], ["C", "2a", 0, 0, 0]], "relaxed_in": "r²SCAN", "starting_structure": "a calculated one from the Materials Project"}, "ground_state": {"method": "r²SCAN", "program": "dft", "energy_above_hull_meV_per_atom": 0, "band_gap_eV": 0.0, "band_gap_with_spin_orbit_eV": 0.0, "magnetic_order": "none"}, "notes_on_the_results": {"notes": ["HSE06 with spin–orbit coupling wasn't run, since so plain a metal would have no gap with it either."]}, "run_times": {"this_property": ["HSE06 single point with band energies (8 atoms, 162 k-points, bands at 7 k-points): 72 s on 16 vCPUs (AMD EPYC)."]}}